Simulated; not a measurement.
{"formula": "InP", "space_group": "F-43m", "property": "doping limits", "method": {"name": "r²SCAN+rVV10 supercells of the charged native defects, at one k-point, corrected for their size, and set against HSE06's band edges, with the energies of some that come near setting a limit from a larger supercell of 128 atoms", "program": "VASP 6.6.1, with our DFT code for the band edges and the permittivity, and pydefect 0.10.1 for the correction", "known_error": "Where two crystals' limits differed by 0.75 eV or more, the one with the lower value had reached the higher measured carrier density in 26 of 26 p-type pairs, mostly against three oxides, and 36 of 47 n-type ones, and in wide gaps the limits can be too hopeful by 0.7 eV or more."}, "notes": ["A limit is the Fermi level at which the first of these native defects costs nothing, and says nothing of whether a dopant dissolves or is shallow."], "caution": "The crystal's structure or ground state is in some doubt; see the notes after the results.", "values": {"host_band_gap_eV": 1.42, "p_type_limit_above_valence_band_eV": -0.44, "n_type_limit_below_conduction_band_eV": -0.85, "growth_for_these_limits": "the best for each doping"}, "structure": {"cell": {"a": 5.886}, "sites": [["In", "4a", 0, 0, 0], ["P", "4c", 0.25, 0.25, 0.25]], "relaxed_in": "r²SCAN+rVV10", "starting_structure": "a measured one from the Crystallography Open Database"}, "ground_state": {"method": "r²SCAN+rVV10", "program": "our DFT code", "energy_above_hull_meV_per_atom": 0, "magnetic_order": "none"}, "notes_on_the_results": {"notes": ["The limits are from vacancies of In and P; interstitial In and P; the antisites P on In and In on P. Net charges are in brackets, with any spin. With its electrons paired, each is taken at its usual charges, or, if it has none, at growing charges of both signs, up to one that is too great for it, and beyond 4 only as far as its ions' full charges lead. Unpaired electrons are tried where one of those states has a level for them. A listed state needn't be the defect's stable one anywhere in the gap, and at a high charge may include carriers that the host traps beside it. The supercell has 54 atoms, and its images lie 12.5 Å apart. There, at one mean-value k-point, away from Γ, VASP relaxed 46 defect structures with PBEsol, and then, with r²SCAN+rVV10, each defect's best at each charge that it held. A relaxation stops, often at its first step in the second functional, once it is predicted to gain under 4 meV more in the first or 8 meV in the second, and that gain is counted. One that runs out of steps may have up to 50 meV left. The size correction (after Kumagai and Oba) uses a static permittivity of 12.5.", "Aligned by the mean electrostatic potential, HSE06's valence-band top lies 0.23 eV below r²SCAN+rVV10's, and its conduction-band bottom 0.12 eV above r²SCAN+rVV10's, whose gap is 1.06 eV with the supercell's settings. The chemical potentials are bounded by the crystal's competing phases, calculated in our DFT code with r²SCAN+rVV10 at 0 K. Any lower form of its own formula is ignored.", "With r²SCAN+rVV10, VASP also relaxed the defects that come within 0.2 eV of setting a limit in a larger supercell, of 128 atoms whose images lie 16.6 Å apart, and corrected them likewise. That changed their energies by −0.11 eV for interstitial In (3+), −0.15 eV for P on In (2+), +0.06 eV for the P vacancy (3−), −0.01 eV for the In vacancy (3−), +0.06 eV for the P vacancy (4−, spin 1/2) and +0.05 eV for the P vacancy (2−, spin 1/2). The results include those changes, while the structures and the other defects' energies are the first cell's. The first cell alone gave a p-type limit of −0.49 eV and an n-type limit of −0.84 eV. In our tests, doubling the cell once more moved such defects' pinning levels by 0.03 eV on average, either way, and by 0.16 at most.", "p-type limit: −0.44 eV, counted from the valence-band top into the gap, and so inside the band. Only with the Fermi level there would interstitial In (3+) and P on In (2+) cost nothing. This is in the growth that favours p-type doping most, with chemical potentials, counted from the elements at 0 K, of −0.38 eV for In and −0.32 eV for P.", "In that growth, with the Fermi level at the valence-band top, the formation energies, in the order in which the donors would pin it, are 1.32 eV for interstitial In (3+), 0.88 eV for P on In (2+), 2.50 eV for interstitial P (3+), 2.39 eV for interstitial P (2+, spin 1/2), 1.61 eV for the P vacancy (+), 1.63 eV for P on In (+, spin 1/2), 2.44 eV for interstitial P (+) and 2.64 eV for interstitial In (+). Where a defect costs more at a greater charge, by these energies it never takes that charge with the Fermi level in the gap. Interstitial In (3+) has 4 P at 2.56 Å.", "n-type limit: −0.85 eV, counted from the conduction-band bottom into the gap, and so inside the band. Only with the Fermi level there would the P vacancy (3−) and the In vacancy (3−) cost nothing. This is in the growth that favours n-type doping most, with chemical potentials, counted from the elements at 0 K, of −0.03 eV for In and −0.68 eV for P.", "In that growth, with the Fermi level at the conduction-band bottom, the formation energies, in the order in which the acceptors would pin it, are 2.54 eV for the P vacancy (3−), 2.54 eV for the In vacancy (3−), 3.61 eV for the P vacancy (4−, spin 1/2), 2.14 eV for the P vacancy (2−, spin 1/2), 2.16 eV for In on P (2−), 3.09 eV for the In vacancy (2−, spin 1/2), 5.00 eV for interstitial P (3−), 1.86 eV for the P vacancy (−), 1.91 eV for In on P (−, spin 1/2), 4.52 eV for interstitial P (2−, spin 1/2) and 3.56 eV for interstitial P (−). Where a defect costs more at a greater charge, by these energies it never takes that charge with the Fermi level in the gap. Around the P vacancy (3−), its 4 nearest In (at first 2.55 Å away) move about 0.55 Å inwards.", "The P vacancy (3+), the P vacancy (2+) and interstitial In (2+) are left out, since each doesn't hold that charge here, and takes electrons from the valence band or from distant atoms. Whether a defect holds a charge was tested only in PBEsol or r²SCAN, so a state that is left out might be held with the Fermi level between r²SCAN's band edge and HSE06's. The p-type limit lies beyond r²SCAN's own band edge, so such a state could pin the Fermi level sooner. A hole or an electron in a wide orbital that is made of a band's own states is taken to move with that band's edge from r²SCAN to HSE06. The formation energies above include that change, which is 0.23 eV for the In vacancy (2−, spin 1/2). Far inside a band, a charge state that wasn't calculated can form first. So may one that the defect doesn't hold at the band's edge. Such a limit can therefore be too hopeful, by up to about 1 eV.", "The remaining notes are on the crystal's structure and ground state.", "At its size, the gap in r²SCAN+rVV10 is typically 20 to 40% too narrow, by our tests, and can be under half the real one."]}, "run_times": {"this_property": ["Our DFT code, r²SCAN single point, 2 runs (2 atoms): 2 s (6×6×6 k-mesh) and 3 s (9×9×9 k-mesh) on 4 vCPUs (Intel Xeon).", "Our DFT code, r²SCAN single point with band energies, 3 runs (2 atoms): from 4 s (7×7×7 k-mesh, bands at 4 k-points) to 7 s (6×6×6 k-mesh, bands at 45 k-points) on 4 vCPUs, summing to 17 s.", "Our DFT code, HSE06 single point with band energies (2 atoms, 7×7×7 k-mesh, bands at 2 k-points): 11 s on 16 vCPUs (AMD EPYC).", "Our DFT code, r²SCAN DFPT Γ-point phonons, permittivity and Born charges with their ground state (2 atoms, 432 k-points, 2,000-point k-mesh for the density and further k-points of its own for the field's response): 14 s on 4 vCPUs (AMD EPYC).", "pydefect, finite-size charge corrections, 71 runs: 2 to 4 s each on 4 vCPUs, summing to 2.6 min.", "Its runs, timed or not, include those on the perfect crystal, and any on an element, but not those behind its hull of competing phases."]}}